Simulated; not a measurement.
{"formula": "CsLuMgSe3", "space_group": "Cmcm", "property": "band gap", "method": {"name": "HSE06, without phonons or spin–orbit coupling, but for the values that name the coupling", "program": "dft", "known_error": "In our tests on 150 semiconductors to which it gave 1 to 4 eV, HSE06 missed the measured gap by 0.3 eV on average, and was up to about 1 eV too narrow in ionic ones."}, "notes": ["The change that spin–orbit coupling makes to the gap is from HSE06 made self-consistent with it.", "In our tests on 16 gaps under 4 eV, HSE06 with the coupling was 0.2 eV narrower than measured on average, and it can be 1 eV narrower in an ionic crystal.", "Coordinates of k are in the reciprocal axes of the conventional cell."], "values": {"band_gap_eV": 3.35, "gap_type": "indirect", "valence_top_at": "Γ", "conduction_bottom_at": "zone-boundary point k = (0, 1, 0)", "least_direct_gap_eV": 3.42, "least_direct_gap_at": "zone-boundary point k = (0, 1, 0)", "band_gap_with_spin_orbit_eV": 3.21, "least_direct_gap_with_spin_orbit_eV": 3.3}, "structure": {"cell": {"a": 4.164, "b": 15.82, "c": 10.932}, "sites": [["Cs", "4c", 0, 0.2604, 0.25], ["Lu", "4a", 0, 0, 0], ["Mg", "4c", 0, 0.5408, 0.25], ["Se", "4c", 0, 0.9465, 0.25], ["Se", "8f", 0, 0.3828, 0.5484]], "relaxed_in": "r²SCAN+rVV10", "starting_structure": "a calculated one, made by putting other elements into a structure from the Materials Project or the Crystallography Open Database and relaxing it with the learned potential PET-OMat"}, "ground_state": {"method": "r²SCAN+rVV10", "program": "dft", "energy_above_hull_meV_per_atom": 11, "band_gap_eV": 2.84, "magnetic_order": "none"}, "run_times": {"this_property": ["HSE06 single point with band energies, 2 runs (12 atoms): 12 s (12 k-points, bands at 4 k-points) and 39 s (48 k-points, bands at 1 k-point) on 16 vCPUs (Intel Xeon).", "r²SCAN+SOC single point with band energies (12 atoms, 20 k-points, with a search for the band edges over many further k-points): 18 s on 16 vCPUs (Intel Xeon).", "HSE06+SOC single point (12 atoms, 12 k-points): 96 s on 16 vCPUs (Intel Xeon).", "r²SCAN single point, 2 runs (12 atoms): 14 s (48 k-points) and 17 s (120 k-points) on 4 vCPUs (Intel Xeon).", "r²SCAN single point with band energies (12 atoms, 48 k-points, bands at 49 k-points): 18 s on 16 vCPUs (Intel Xeon).", "r²SCAN single point with band energies (12 atoms, 48 k-points, bands at 8 k-points): 14 s on 4 vCPUs (Intel Xeon).", "Together these used 52 vCPU-minutes."]}}